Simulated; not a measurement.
{"series": "Core levels of the products of the adsorption of the compounds MF3 on Si₀.₅Ge₀.₅(100)-(2×1), with one H on each dimer atom", "what_changes": "the central atom M", "about": "These values are gathered from the members' own records, and the series may have further members that aren't given here. A pair of members is compared in the methods that have both. The methods disagree on it if two put it in opposite orders, each by more than any stated margin, and it's otherwise too close to tell if one is within that margin. Signs are counted likewise. A percentage is null where the mean size is within the margin. Agreement between methods doesn't show that they're right.", "quantities": [{"quantity": "F 1s binding energy from the clean face's vacuum level, in eV", "methods_and_checks": ["Plane-wave PAW DFT in VASP 6.6.1, as the difference of total energies with and without a core hole, corrected on a surface for the hole's periodic images. Each functional takes the same structure, which r²SCAN+rVV10 in our DFT code relaxed, mostly from a learned potential's proposal. Each element's binding energies are tied to one measured line, so the functionals' agreement on their size shows little, and it's their changes between members that test them. The runs have a frozen core, and on our test molecules r²SCAN's 2p shifts of Al, Si, P and S were on average 6 to 7% larger than all-electron PySCF's, by up to 0.6 eV, and some metals' were off by as large a share or more. A small shift whose initial- and final-state parts nearly cancel can be off by a larger one. A member with unlike atoms of an element gives the sort that its note names. Unless the quantity names an element, that atom can be of another element from one member to the next, as the one that binds comes first. Outside metals each face has its own zero, its vacuum level, so a change of binding energy between faces includes that of their potentials, and spectra wouldn't show it as it stands. Members can differ in their site and coverage, and their own records have the known errors."], "members": [{"member": "NF3", "note": "1s of F, bonded to Si of the surface", "r²SCAN": 690.31, "HSE06": 690.19, "PBEsol": 690.23}, {"member": "ClF3", "note": "1s of F, bonded to Si of the surface; the mean of 2 at 690.19 and 1 at 690.33 in r²SCAN", "r²SCAN": 690.24, "HSE06": 690.09, "PBEsol": 690.15}], "agreement": {"margin": 0.1, "all methods": {"on_each_member's_sign": {"agree": 2, "disagree": 0}, "on_each_pair's_order": {"agree": 0, "disagree": 0, "too_close_to_tell": 1}}, "HSE06 against r²SCAN": {"on_each_member's_sign": {"agree": 2, "disagree": 0}, "on_each_pair's_order": {"agree": 0, "disagree": 0, "too_close_to_tell": 1}, "mean_difference": -0.135, "mean_absolute_difference_as_percent_of_the_mean_size": 0.0, "mean_absolute_difference_in_changes_between_members_as_percent_of_their_mean_size": null}, "PBEsol against r²SCAN": {"on_each_member's_sign": {"agree": 2, "disagree": 0}, "on_each_pair's_order": {"agree": 0, "disagree": 0, "too_close_to_tell": 1}, "mean_difference": -0.085, "mean_absolute_difference_as_percent_of_the_mean_size": 0.0, "mean_absolute_difference_in_changes_between_members_as_percent_of_their_mean_size": null}}}, {"quantity": "shift of the named atom's line from the free molecule's, in eV", "methods_and_checks": ["Plane-wave PAW DFT in VASP 6.6.1, as the difference of total energies with and without a core hole, corrected on a surface for the hole's periodic images. Each functional takes the same structure, which r²SCAN+rVV10 in our DFT code relaxed, mostly from a learned potential's proposal. Each element's binding energies are tied to one measured line, so the functionals' agreement on their size shows little, and it's their changes between members that test them. The runs have a frozen core, and on our test molecules r²SCAN's 2p shifts of Al, Si, P and S were on average 6 to 7% larger than all-electron PySCF's, by up to 0.6 eV, and some metals' were off by as large a share or more. A small shift whose initial- and final-state parts nearly cancel can be off by a larger one. A member with unlike atoms of an element gives the sort that its note names. Unless the quantity names an element, that atom can be of another element from one member to the next, as the one that binds comes first. Outside metals each face has its own zero, its vacuum level, so a change of binding energy between faces includes that of their potentials, and spectra wouldn't show it as it stands. Members can differ in their site and coverage, and their own records have the known errors."], "members": [{"member": "NF3", "note": "1s of F, bonded to Si of the surface; counted from free NF3's F bonded to N", "r²SCAN": -4.49, "HSE06": -4.66, "PBEsol": -4.54}, {"member": "ClF3", "note": "2p3/2 of Cl, bonded to Si of the surface; counted from free ClF3's Cl bonded to 3 F", "r²SCAN": -9.02, "HSE06": -9.42, "PBEsol": -8.85}], "agreement": {"margin": 0.1, "all methods": {"on_each_member's_sign": {"agree": 2, "disagree": 0}, "on_each_pair's_order": {"agree": 1, "disagree": 0}}, "HSE06 against r²SCAN": {"on_each_member's_sign": {"agree": 2, "disagree": 0}, "on_each_pair's_order": {"agree": 1, "disagree": 0}, "mean_difference": -0.285, "mean_absolute_difference_as_percent_of_the_mean_size": 4.2, "mean_absolute_difference_in_changes_between_members_as_percent_of_their_mean_size": 5.1}, "PBEsol against r²SCAN": {"on_each_member's_sign": {"agree": 2, "disagree": 0}, "on_each_pair's_order": {"agree": 1, "disagree": 0}, "mean_difference": 0.06, "mean_absolute_difference_as_percent_of_the_mean_size": 1.6, "mean_absolute_difference_in_changes_between_members_as_percent_of_their_mean_size": 4.9}}}, {"quantity": "shift from the substrate's own line, of a surface atom that the species has changed, in eV", "methods_and_checks": ["Plane-wave PAW DFT in VASP 6.6.1, as the difference of total energies with and without a core hole, corrected on a surface for the hole's periodic images. Each functional takes the same structure, which r²SCAN+rVV10 in our DFT code relaxed, mostly from a learned potential's proposal. Each element's binding energies are tied to one measured line, so the functionals' agreement on their size shows little, and it's their changes between members that test them. The runs have a frozen core, and on our test molecules r²SCAN's 2p shifts of Al, Si, P and S were on average 6 to 7% larger than all-electron PySCF's, by up to 0.6 eV, and some metals' were off by as large a share or more. A small shift whose initial- and final-state parts nearly cancel can be off by a larger one. A member with unlike atoms of an element gives the sort that its note names. Unless the quantity names an element, that atom can be of another element from one member to the next, as the one that binds comes first. Outside metals each face has its own zero, its vacuum level, so a change of binding energy between faces includes that of their potentials, and spectra wouldn't show it as it stands. Members can differ in their site and coverage, and their own records have the known errors."], "members": [{"member": "NF3", "note": "2p3/2 of surface Si bonded to H, Si and Ge, and to F of the species", "r²SCAN": 1.32, "HSE06": 1.32, "PBEsol": 1.15}, {"member": "ClF3", "note": "2p3/2 of surface Si bonded to Si and Ge, and to 2 F of the species", "r²SCAN": 2.15, "HSE06": 2.16, "PBEsol": 1.93}], "agreement": {"margin": 0.1, "all methods": {"on_each_member's_sign": {"agree": 2, "disagree": 0}, "on_each_pair's_order": {"agree": 1, "disagree": 0}}, "HSE06 against r²SCAN": {"on_each_member's_sign": {"agree": 2, "disagree": 0}, "on_each_pair's_order": {"agree": 1, "disagree": 0}, "mean_difference": 0.005, "mean_absolute_difference_as_percent_of_the_mean_size": 0.3, "mean_absolute_difference_in_changes_between_members_as_percent_of_their_mean_size": 1.2}, "PBEsol against r²SCAN": {"on_each_member's_sign": {"agree": 2, "disagree": 0}, "on_each_pair's_order": {"agree": 1, "disagree": 0}, "mean_difference": -0.195, "mean_absolute_difference_as_percent_of_the_mean_size": 11.2, "mean_absolute_difference_in_changes_between_members_as_percent_of_their_mean_size": 6.0}}}]}